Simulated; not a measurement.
{"material": "rutile TiO₂ with 2 Al for Ti and 1 O vacancy in 8 formula units, in the lowest arrangement found, as a (001) film at +1% biaxial strain", "wanted": "its permittivity, soft modes and gap, as a capacitor's dielectric", "series": ["rutile TiO₂ with 2 Al for Ti and 1 O vacancy in 8 formula units, in the lowest arrangement found, as a (hkl) film at +1% biaxial strain: the film's plane changes", "rutile TiO₂ with n times 2 Al for Ti and 1 O vacancy, in the lowest arrangement found, as a (001) film at +1% biaxial strain: the share changes", "rutile TiO₂ with 2 Al for Ti and 1 O vacancy in 8 formula units, in the lowest arrangement found, as a (001) film under biaxial strain: the strain changes"], "method": "Plane-wave PAW DFT in VASP 6.6.1 (a patched build, r10), at 0 K and without spin, in a neutral periodic cell, Ti₆Al₂O₁₅. It has a cutoff of 600 eV, mostly the GW potentials, a correction for Pulay stress, and 16 k-points, moved a quarter of a step off Γ. The learned potential PET-MAD relaxed all 16 distinct arrangements of the added and missing atoms, and the film keeps the stress-free cell's. It then searched for distortions from 33 shaken starts, and PBEsol relaxed its lowest minimum. The arrangements had two searches, of which the second and longer favoured symmetric ones, and replaced the first only if PBEsol put it 3 meV per formula unit lower. As the cell repeats, its added Al atoms form endless sheets of sites under 4.7 Å apart. Each functional relaxed the atoms and the lattice itself, and went on downhill wherever a vibration at Γ was unstable, alone or with a strain, whose stiffness was taken from the learned potential. So only distortions with this cell's period were tried. The film is a bulk cell with no surfaces, which can stretch and shear out of its plane. Its strain is counted from the stress-free cell's lattice in the same functional, with the shear that its dopants' order gives it, and is positive in tension. Force constants are by central differences: along all 66 directions in PBEsol, and along the soft and polar ones (8 in r²SCAN+rVV10 and 10 in the LDA) in the others, with PBEsol's between the rest. Optical permittivities and Born charges are by perturbation theory, which VASP doesn't have for meta-GGAs. So each permittivity that is labelled r²SCAN+rVV10 has that functional's structure and forces, but PBEsol's optical part and Born charges on that structure. For fields of 1 MV/cm, the atoms are relaxed at fixed strain under the field's forces on their zero-field Born charges, with the symmetry that the field leaves. Gaps are on a finer mesh through Γ. A hybrid's is for the r²SCAN+rVV10 structure, as PBEsol's gap there plus the hybrid's change from it on a coarse mesh. The dielectric-dependent hybrid is PBE0 with its share of exact exchange set to 1 over PBEsol's mean optical permittivity there.", "definitions": "Permittivities are relative and at fixed strain, for one domain with classical ions at 0 K, and have no part from moving walls, hopping defects or carriers. a, b and c are the conventional axes of the ideal rutile structure, as this cell deforms them. Where it shears them, values along a, b and c are along the three perpendicular directions that lie nearest to them. A mean is a third of the trace. A numerical range is for every force constant being 0.1 eV/Å² stiffer or softer, and a permittivity is given as over a value where a direction that carries a dipole is too flat to resolve. The permittivity between two fields is the change in electric displacement over the change in field, each applied to the relaxed cell. An axis's soft mode is the lowest transverse vibration that gives at least a tenth of the ions' permittivity along it, or else the one that gives most. Where several give about a tenth, a slight change in the forces can change which that is. Even with no strain, a film's plane can split equal vibrations, and so their share. A negative frequency is an imaginary one. A polar distortion is one that allows a polarisation which the ions on their ideal sites wouldn't, and may be only a dopant's off-centring. Shifts are from the nearest ideal sites, less the anions' mean shift. Their polarisation has no part from the electrons, and includes that of the atoms that move around a dopant or vacancy, which isn't ferroelectricity. Space groups hold within 0.012 Å, and coordinations are Hoppe's effective ones. A cell's framework is the bonds of the cations on Ti's sites, up to 1.3 times each one's mean length. The cell counts as its phase while it keeps most of the ideal framework's bonds, gains few others, and keeps roughly its shape, so it may be tilted, distorted, or rebuilt around a dopant.", "known_errors": ["Against measurements, where the first method is judged by marks that were set beforehand. In these checks alone, a cell with any polar distortion counts as having a 1/ε of 0, since none of the measured crystals is ferroelectric.", "1/ε of rutile, anatase, SnO₂ and GeO₂ at room temperature, in r²SCAN+rVV10, PBEsol and the LDA: 7 values are off by a mean 27%, 31% and 21%, or with signs −23%, −31% and −19% (mark 20%). That misses.", "1/ε of rutile, titanates and BaZrO₃ under 50 K, in r²SCAN+rVV10, PBEsol and the LDA: 6 values are off by a mean 32%, 49% and 31%, or with signs −27%, −49% and −2.7% (mark 20%). That misses.", "1/ε between undoped oxides or their axes, in r²SCAN+rVV10, PBEsol and the LDA: 20 changes are off by 23%, 24% and 26% of their mean size (mark 50%); the sign is right in 20, 20 and 20 of 20 (mark 80%). That passes. Scored again afterwards, with each polar cell's own permittivity: 20 changes are off by 24%, 26% and 26% of their mean size; the sign is right in 20, 19 and 20 of 20.", "1/ε with doping or alloying, in rutile, perovskites and MgO, where Al in rutile has only a sign, in r²SCAN+rVV10, PBEsol and the LDA: 7 changes are off by 132%, 122% and 136% of their mean size (mark 50%); the sign is right in 8, 5 and 7 of 10 (mark 80%). That misses. Scored again afterwards, with each polar cell's own permittivity: 7 changes are off by 62%, 72% and 63% of their mean size; the sign is right in 8, 6 and 7 of 10.", "Anatase's soft mode under strain, with no measurement on strained rutile, in r²SCAN+rVV10, PBEsol and the LDA: 3 changes are off by 113%, 121% and 62% of their mean size (mark 50%); the sign is right in 3, 3 and 3 of 3 (mark 100%). That misses.", "SrTiO₃'s permittivity between ±1 MV/cm at room temperature, from a fit that is probably extrapolated, and which of two directions in rutile a field lowers more, in r²SCAN+rVV10, PBEsol and the LDA: 1 value is off by 39%, 54% and 17%, or with signs 39%, 54% and 17% (mark 30%); the sign is right in 1, 1 and 1 of 1 (mark 100%). That misses.", "Undoped oxides' soft modes at room temperature, in r²SCAN+rVV10, PBEsol and the LDA: 11 values are off by a mean 17%, 27% and 15%, or with signs −14%, −27% and −9% (mark 15%). That misses.", "Lattice constants from rutile to RuO₂, IrO₂ and SnO₂, in r²SCAN+rVV10, PBEsol and the LDA: 6 changes are off by 10%, 17% and 16% of their mean size (mark 20%); the sign is right in 6, 6 and 6 of 6 (mark 100%). That passes.", "Undoped oxides' lattice constants at room temperature, in r²SCAN+rVV10, PBEsol and the LDA: 12 values are off by a mean 0.2%, 0.3% and 1.2%, or with signs −0.2%, −0.3% and −1.2% (mark 0.5%). That passes.", "Undoped oxides' optical permittivity, which for the first method is PBEsol's on its structure, in r²SCAN+rVV10, PBEsol and the LDA: 7 values are off by a mean 15%, 16% and 15%, or with signs 15%, 16% and 15% (mark 10%). That misses.", "Undoped oxides' gaps, mostly optical ones, in HSE06, the dielectric-dependent hybrid, r²SCAN+rVV10, PBEsol and the LDA: 18 values are off by a mean 8%, 6%, 29%, 42% and 40%, or with signs −2.6%, 3.0%, −29%, −42% and −40% (mark 10%); 11 changes are off by 38%, 20%, 38%, 48% and 43% of their mean size (mark 50%); the sign is right in 10, 11, 10, 9 and 10 of 11 (mark 80%). That passes.", "Undoped rutile TiO₂ is much too soft here. Its permittivity in r²SCAN+rVV10 is about 270 along a and 440 along c, against a measured 90 and 167 at room temperature, and 115 and 251 at 4 K (Samara and Peercy). So it probably turns polar too readily with strain or dopants. In PBEsol even the stress-free crystal distorts, by its vibration at (½, ½, ¼), which the real one doesn't.", "A ferroelectric cell's permittivity is that of one frozen domain. So a dopant or strain that makes it more polar can lower it here, and yet raise it at room temperature, by bringing the Curie point nearer. No such permittivity has a check against measurements.", "A finer k-mesh moved a soft mode's force constant by up to 0.1 eV/Å² in rutile, anatase and SrTiO₃, which is about 3% of a permittivity of 100, and 30% of one of 1,000. Equivalent axes can differ by as much. Four cases were repeated whole on finer meshes, which moved their gaps by under 1%.", "In the first 63 repeats in Quantum ESPRESSO, with other potentials, PBEsol's 1/ε differed by a median 3%. Soft crystals differed more: KTaO₃'s permittivity was about 330 here and 2,500 there, and BaO's 109 and 75.", "A doped cell is one arrangement, and not an average over them. So the arrangement, and the cell's shape, can decide the sign of a change, and of a trend with the share.", "The learned potential slightly favours polar forms. Of the first 135 cells that were searched again from another seed, two ended lower, by 1 and 4 meV per formula unit. "], "static_permittivity_normal_to_the_film": {"r²SCAN+rVV10": 70.2, "PBEsol": 81.8, "LDA": 70.2}, "static_permittivity_along_a_b_c": {"r²SCAN+rVV10": [28.5, 28.5, 70.3], "PBEsol": [28.6, 28.6, 81.9], "LDA": [29.8, 29.8, 70.3]}, "mean_static_permittivity": {"r²SCAN+rVV10": 42.4, "PBEsol": 46.4, "LDA": 43.3}, "principal_static_permittivities": {"r²SCAN+rVV10": [26.8, 29.5, 70.8], "PBEsol": [25.4, 31.2, 82.6], "LDA": [28.9, 30.4, 70.6]}, "optical_permittivity_along_a_b_c": {"PBEsol on the r²SCAN+rVV10 structure": [5.48, 5.48, 6.48], "PBEsol": [5.41, 5.41, 6.43], "LDA": [5.55, 5.55, 6.53]}, "normal to the film": {"static_permittivity's_numerical_range": {"r²SCAN+rVV10": [68.5, 72.1], "PBEsol": [79.4, 84.4], "LDA": [68.6, 72.0]}, "permittivity_between_fields_of_±1_MV_per_cm": {"r²SCAN+rVV10": 68.9, "PBEsol": 80.1, "LDA": 69.1}, "polarisation_gained_in_each_field_uC_per_cm2": {"r²SCAN+rVV10": [5.74, 6.28], "PBEsol": [6.56, 7.44], "LDA": [5.79, 6.26]}, "energy_stored_in_each_field_J_per_cm3": {"r²SCAN+rVV10": [2.77, 3.13], "PBEsol": [3.17, 3.7], "LDA": [2.82, 3.13]}}, "soft_mode_along_a_b_c_per_cm": {"r²SCAN+rVV10": [261, 261, 134], "PBEsol": [251, 251, 129], "LDA": [260, 260, 131]}, "its_share_of_the_ions'_permittivity": {"r²SCAN+rVV10": [0.15, 0.15, 0.35], "PBEsol": [0.17, 0.17, 0.54], "LDA": [0.12, 0.12, 0.22]}, "the_cell's_lowest_and_highest_optical_vibration_per_cm": {"PBEsol": [93, 848]}, "gap_eV": {"r²SCAN+rVV10": 2.56, "PBEsol": 2.17, "LDA": 2.13, "HSE06": 3.79, "dielectric-dependent hybrid": 3.79}, "dielectric-dependent_hybrid's_share_of_exact_exchange": 0.172, "space_group": {"r²SCAN+rVV10": "Cm, whose arrangement is itself polar", "PBEsol": "Cm, whose arrangement is itself polar", "LDA": "Cm, whose arrangement is itself polar"}, "a_b_c_A": {"r²SCAN+rVV10": [4.58, 4.58, 2.936], "PBEsol": [4.594, 4.594, 2.93], "LDA": [4.549, 4.549, 2.909]}, "angles_deg": {"r²SCAN+rVV10": [89.5, 89.5, 88.3], "PBEsol": [89.6, 89.6, 88.1], "LDA": [89.6, 89.6, 88.3]}, "volume_per_formula_unit_A3": {"r²SCAN+rVV10": 30.77, "PBEsol": 30.9, "LDA": 30.09}, "mean_polar_shift_of_Ti_along_a_b_c_A": {"r²SCAN+rVV10": [-0.044, -0.044, 0.041], "PBEsol": [-0.049, -0.049, 0.044], "LDA": [-0.038, -0.038, 0.04]}, "polarisation_of_the_ions'_shifts_by_formal_charges_uC_per_cm2": {"r²SCAN+rVV10": 13.5, "PBEsol": 14.7, "LDA": 12.5}, "as_a_film": {"normal_along_a_b_c": [0.0, 0.0, 1.0], "mean_stress_in_the_plane_GPa": {"r²SCAN+rVV10": 3.0, "PBEsol": 2.8, "LDA": 3.1}, "energy_over_the_stress-free_cell_meV_per_formula_unit": {"r²SCAN+rVV10": 6.1, "PBEsol": 5.4, "LDA": 6.0}}, "what_explains_them_in_r²SCAN+rVV10": {"by_element": {"Al": {"mean_bond_A": 1.879, "shortest_bond_A": 1.78, "coordination": 5.4, "largest_shift_A": 0.29, "mean_PBEsol_born_charge_along_a_b_c_e": [3.44, 3.44, 3.52]}, "Ti": {"mean_bond_A": 1.929, "shortest_bond_A": 1.746, "coordination": 5.3, "largest_shift_A": 0.45, "mean_PBEsol_born_charge_along_a_b_c_e": [5.09, 5.09, 6.37]}, "O": {"largest_shift_A": 0.28, "mean_PBEsol_born_charge_along_a_b_c_e": [-2.49, -2.49, -3.02]}}, "framework's_bonds": {"ideal": 45, "lost": 0, "new": 0}, "cations_on_the_sites_beside_each_anion_vacancy": ["Al Ti Ti"], "valence_edge": {"over_the_mean_potential_at_the_oxygen_cores_eV": 122.66, "elements'_shares": {"O": 0.97}}, "conduction_edge": {"over_the_mean_potential_at_the_oxygen_cores_eV": 125.22, "elements'_shares": {"Ti": 0.89, "O": 0.09}}}, "changes": {"from": "rutile TiO₂ with 2 Al for Ti and 1 O vacancy in 8 formula units, in the lowest arrangement found, as a (001) film at 0% biaxial strain", "1000 over the static permittivity normal to the film": {"r²SCAN+rVV10": -0.7, "PBEsol": -0.7, "LDA": -0.7, "methods_agree_on_the_sign": "yes"}, "1000 over the mean static permittivity": {"r²SCAN+rVV10": -0.2, "PBEsol": -0.5, "LDA": 0.0, "methods_agree_on_the_sign": "too close to tell"}, "the permittivity between fields of ±1 MV/cm normal to the film": {"r²SCAN+rVV10": 2.8, "PBEsol": 4.3, "LDA": 3.0, "methods_agree_on_the_sign": "yes"}, "the gap, in eV": {"r²SCAN+rVV10": -0.01, "PBEsol": 0.0, "LDA": -0.01, "HSE06": -0.01, "dielectric-dependent hybrid": 0.01, "methods_agree_on_the_sign": "too close to tell"}}, "r²SCAN+rVV10_structure": {"cell_A": [[4.648, 4.648, 0.034], [4.511, -4.511, 0.0], [-4.605, -0.094, -5.888]], "fractional_positions": {"Al": "0.3702 0.8677 0.7354; 0.8743 0.3954 0.7907", "Ti": "0.1052 0.6316 0.2632; 0.3245 0.2529 0.5058; 0.5829 0.1018 0.2037; 0.9804 0.9979 0.9957; 0.7353 0.7517 0.5035; 0.4676 0.4953 0.9907", "O": "0.3714 0.1737 0.7388; 0.3714 0.5651 0.7388; 0.0577 0.7527 0.5054; 0.4510 0.7526 0.5051; 0.1350 0.3209 0.2607; 0.1350 0.9399 0.2607; 0.1895 0.4970 0.9941; 0.8801 0.0809 0.7559; 0.8801 0.6750 0.7559; 0.6062 0.2556 0.5112; 0.6268 0.4252 0.2518; 0.2942 0.9896 0.9792; 0.6858 0.9944 0.9888; 0.6268 0.8265 0.2518; 0.8036 0.5065 0.0131"}}, "run_times": ["a search with the learned potential PET-MAD, 2 runs (23 atoms): 54 to 105 s each on 16 vCPUs (Intel Xeon).", "a search with the learned potential PET-MAD (23 atoms): 110 s on 32 vCPUs (Intel Xeon).", "PBEsol relaxation in VASP, 9 runs (23 atoms): 111 to 295 s each on 16 vCPUs (AMD EPYC, Intel Xeon).", "PBEsol forces on displaced atoms in VASP, 12 runs (23 atoms): 615 to 1,400 s each on 16 vCPUs (AMD EPYC, Intel Xeon).", "r²SCAN+rVV10 relaxation in VASP, 2 runs (23 atoms): 899 to 969 s each on 16 vCPUs (AMD EPYC).", "PBEsol permittivity and Born charges by perturbation theory in VASP, 3 runs (23 atoms): 742 to 1,410 s each on 16 vCPUs (AMD EPYC, Intel Xeon).", "r²SCAN+rVV10 forces on displaced atoms in VASP, 10 runs (23 atoms): 507 to 906 s each on 16 vCPUs (AMD EPYC).", "r²SCAN+rVV10 relaxation under constant forces in VASP, 2 runs (23 atoms): 845 to 967 s each on 16 vCPUs (Intel Xeon).", "r²SCAN+rVV10 levels on a fine mesh in VASP (23 atoms): 442 s on 16 vCPUs (AMD EPYC).", "PBEsol relaxation under constant forces in VASP, 2 runs (23 atoms): 276 to 325 s each on 16 vCPUs (AMD EPYC).", "PBEsol levels on a fine mesh in VASP, 3 runs (23 atoms): 233 to 268 s each on 16 vCPUs (AMD EPYC).", "LDA relaxation in VASP, 2 runs (23 atoms): 231 to 252 s each on 16 vCPUs (AMD EPYC, Intel Xeon).", "LDA forces on displaced atoms in VASP, 4 runs (23 atoms): 158 to 824 s each on 16 vCPUs (AMD EPYC, Intel Xeon).", "LDA permittivity and Born charges by perturbation theory in VASP (23 atoms): 736 s on 16 vCPUs (Intel Xeon).", "LDA relaxation under constant forces in VASP, 2 runs (23 atoms): 154 to 199 s each on 16 vCPUs (AMD EPYC, Intel Xeon).", "LDA levels on a fine mesh in VASP (23 atoms): 127 s on 16 vCPUs (Intel Xeon).", "HSE06 single point in VASP, 2 runs (23 atoms): 455 to 551 s each on 32 vCPUs (AMD EPYC).", "dielectric-dependent hybrid single point in VASP (23 atoms): 660 s on 32 vCPUs (Intel Xeon)."]}